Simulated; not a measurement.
{"formula": "NbVCo2", "space_group": "P4/mmm", "property": "optical response and colour of a metal", "method": {"name": "r²SCAN", "program": "dft", "known_error": "In our tests on 21 metals, its reflectance near 633 nm missed the measured one by 4 percentage points in the median, but by 19 to 28 in copper, TiN and AuAl₂, and in an earlier test by 38 in VN."}, "notes": ["The spectrum is that of independent particles, without local fields or spin–orbit coupling. The free electrons' damping isn't calculated, but taken as 0.1 eV. The transitions between bands are smeared by 0.1 eV, and their lifetimes, which would smooth peaks and dips, are left out.", "A reflectance is a flat surface's at normal incidence, and the colour is that of its mirror reflection in daylight. They and ε are means over polarisations. The film is free-standing and has that mean ε, and the sunlight is AM1.5G. The sphere is far smaller than the wavelength, and a value for a range is a mean over photon energy.", "These are the figures of the magnetic order that is given, and can change much with that order. The plasma energy and colour can be far off if the moments are false.", "The lowest plasmon is taken as the first energy at which ε₁ rises through zero with an ε₂ under 2, or under 5 if that zero is sharp. The strongest peak of energy loss can lie far higher. Over 8 eV ε₁ often grazes zero, so the plasmon can be many eV wide, and another zero could have counted. Its energy hasn't been tested against measurement.", "The remaining notes are on the crystal's structure and ground state.", "r²SCAN puts the magnetic metals Cr, Fe and Co too low in energy beside many of their compounds, so one that has been made can seem unstable, most of all where that element is among its competing phases.", "r²SCAN can give a metal moments that are too large, or that the real one lacks, and can choose the wrong order."], "caution": "The crystal's structure or ground state is in some doubt; see the notes after the results.", "structure": {"cell": {"a": 2.978, "c": 6.021}, "sites": [["Nb", "1a", 0, 0, 0], ["V", "1b", 0, 0, 0.5], ["Co", "2h", 0.5, 0.5, 0.2682]], "relaxed_in": "r²SCAN", "starting_structure": "a calculated one from the Alexandria database"}, "values": {"unscreened_plasma_energy_of_free_electrons_eV": 3.95, "polarisation_of_plasmon_and_onset": "none, as they are those of the mean ε", "lowest_plasmon_eV": 16.72, "interband_onset_eV": null, "reflectance_percent": {"450 nm": 56, "550 nm": 55, "633 nm": 52, "650 nm": 52}, "permittivity_at_633_nm": {"ε1": 13, "ε2": 24}, "interband_ε2": {"0.5 eV": 61, "0.75 eV": 35, "1 eV": 25, "1.25 eV": 21, "1.5 eV": 22, "2 eV": 24, "3 eV": 29, "5 eV": 11}, "colour_CIELAB": {"L*": 78, "a*": -1, "b*": -2, "C*": 2}, "sunlight_absorbed_by_an_opaque_piece_percent": 44, "daylight_through_a_10_nm_film_percent": 16, "width_of_hyperbolic_range_eV": 0.0, "absorption_of_a_small_sphere_in_water_um2_per_um3": {"400 to 700 nm": 8.0, "700 to 1350 nm": 4.7}, "mean_interband_ε2_from_800_to_2500_nm": 30}, "ground_state": {"method": "r²SCAN", "program": "dft", "energy_above_hull_meV_per_atom": 26, "magnetic_order": "ferromagnetic", "kind_of_order_is_decided_in_this_method": false}, "notes_on_the_results": {"notes": ["The mean ε₁ first rises through zero at 1.00 eV, but with an ε₂ of 27 that is too damped to count as a plasmon. The lowest zero that is sharp, or has little loss, is the plasmon at 16.72 eV.", "Up to 8 eV, the mean ε₂ of the transitions between bands has a local peak of 29 at 2.9 eV. It is already over 1 at 0.3 eV, the lowest energy that is looked at, so no onset is given. A clear window, in which it stays under 1 just above the plasmon, is looked for only where the plasmon lies under 5 eV.", "The absorption of a small sphere of it in water has no strong, clear peak between 0.5 and 5 eV, but rises to 44 μm² per μm³ by 5 eV. The sphere's plasmon needs ε₁ near −3.5 and a small ε₂.", "The remaining notes are on the crystal's structure and ground state.", "The magnetic order is undecided, since the lowest states are too close to rank with confidence."]}, "run_times": {"this_property": ["r²SCAN single point with independent-particle optics (4 atoms, 3,872 k-points, 968-point k-mesh for the optics, 71 bands, k·p interpolation between the k-points, spin-polarised): 83 s on 4 vCPUs (AMD EPYC)."]}}